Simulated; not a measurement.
{"formula": "NiRu2IrAl4", "space_group": "R-3m", "property": "Mössbauer parameters", "of": {"nucleus": "193Ir"}, "method": {"name": "r²SCAN", "program": "dft", "known_error": "These runs use's own PAW data, which differ from the ground state's."}, "notes": ["Spin–orbit coupling is left out, which can move the gradients at and beside Ir. In our tests it moved some heavy elements' by next to nothing, and Bi's in Bi₂Se₃ by over half."], "values": {"sites": {"Ir": {"isomer_shift_mm_per_s": -0.26, "quadrupole_splitting_mm_per_s": -0.1, "Vzz_1e21_V_per_m2": -0.63, "asymmetry": 0, "Vzz_axis": "along c (towards a neighbouring Al)"}}}, "structure": {"cell": {"a": 4.179, "c": 20.446}, "sites": [["Ni", "3a", 0, 0, 0], ["Ru", "6c", 0, 0, 0.2523], ["Ir", "3b", 0, 0, 0.5], ["Al", "6c", 0, 0, 0.1241], ["Al", "6c", 0, 0, 0.3745]], "relaxed_in": "r²SCAN", "starting_structure": "a calculated one from the Alexandria database"}, "ground_state": {"method": "r²SCAN", "program": "dft", "energy_above_hull_meV_per_atom": 7, "magnetic_order": "none"}, "notes_on_the_results": {"notes": ["The parameters are for atoms at rest. Velocities are for the γ ray of 73 keV. The splitting has the sign of eQVzz, for the ground level's tabulated quadrupole moment Q of +751 mb (Stone, IAEA, INDC(NDS)-0833, 2021).", "At Ir, a coarser mesh of k-points changes the quadrupole splitting by 0.02 mm/s.", "By Löwdin's projections in the DFT code, Ir's d orbitals hold 8.19 electrons, and dxy + dx²−y² − (dxz + dyz)/2 − dz² is 0.00, with z along the axis of Vzz. These counts move charge from anions to cations, so they compare only between sites with like neighbours, and to about 0.03 electron. A positive imbalance makes Vzz more positive, but uneven p orbitals, which aren't counted, often outweigh it.", "The isomer shift is against Ir metal, from the density at the nucleus by a straight line that is fitted to the measured shifts of 7 sites. So few sites make the known error itself unsure, and five of them are complex ions, which we calculated in salts of our own choice."]}, "run_times": {"this_property": ["r²SCAN single point with electric field gradients (8 atoms, 4,000 k-points): 77 s on 4 vCPUs (Intel Xeon).", "r²SCAN single point with electric field gradients on a coarser k-mesh as a check (8 atoms, 2,048 k-points): 21 s on 4 vCPUs (Intel Xeon).", "r²SCAN single point (8 atoms, 864 k-points): 19 s on 4 vCPUs (AMD EPYC).", "Together these used 7.8 vCPU-minutes."]}}